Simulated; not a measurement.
{"formula": "IrAs3", "space_group": "Im-3", "property": "relaxed structure and ground state", "method": {"name": "optB86b-vdW", "program": "VASP 6.6.1", "in_general": "The crystal is relaxed with density functional theory in VASP, a plane-wave PAW code, using optB86b-vdW, a nonlocal van der Waals functional, with spin. DFT starts from a learned potential's guess (PET-MAD or PET-OMat) where that lies near the starting structure, and from the starting structure too where the guess goes far. A few collinear magnetic orders are tried wherever a moment survives, and the relaxation keeps the starting symmetry unless such an order lowers it. All this is at 0 K, for perfectly ordered crystals, without zero-point energy, spin–orbit coupling or a Hubbard U. VASP gives the energies, forces and stresses, and our own optimiser moves the atoms and the cell, with the stress corrected for the finite cutoff."}, "structure": {"cell": {"a": 8.54}, "sites": [["Ir", "8c", 0.25, 0.25, 0.25], ["As", "24g", 0, 0.1457, 0.3478]], "relaxed_in": "optB86b-vdW", "starting_structure": "a measured one from the Crystallography Open Database", "before_relaxation": {"space_group": "Im-3", "cell": {"a": 8.467}, "sites": [["Ir", "8c", 0.25, 0.25, 0.25], ["As", "24g", 0, 0.1454, 0.3477]]}}, "values": {"volume_Å3_per_atom": 19.46, "density_g_per_cm3": 8.89, "formation_energy_eV_per_atom": -0.391, "band_gap_eV": 0.07, "least_direct_gap_eV": 0.07, "magnetic_order": "none"}, "measured": ["Measured at an unlisted temperature: a = 8.467 Å (Acta Chemica Scandinavica A 28, 99, 1974; COD 9016517). The relaxed volume is 2.6% larger. In the measured cell, the relaxed fractional coordinates put every atom within 0.01 Å of its measured place."], "notes_on_the_results": {"notes": ["Relaxed IrAs₃: space group Im-3, 16 atoms in the primitive cell, 19.46 Å³ per atom, 8.89 g/cm³", "Neighbours: Ir has 6 As at 2.46 Å [IrAs₆ octahedron, angles 84 to 96°]. As has 2 Ir at 2.46 Å and 2 As at 2.49 and 2.60 Å.", "Formation energy: −0.391 eV per atom, from fcc Ir (space group Fm-3m) and grey As (space group R-3m).", "Magnetism: no moments survive from a start with parallel spins.", "Band gap (optB86b-vdW): 0.07 eV, direct, at Γ."]}, "run_times": {"this_calculation": ["VASP, optB86b-vdW single point, 2 runs (16 atoms): 48 s (3×3×3 k-mesh, spin-polarised, light settings) and 1.9 min (6×6×6 k-mesh) on 32 vCPUs (Intel Xeon).", "The learned potential PET-OMat, finite-difference Hessian to precondition DFT's relaxation (16 atoms): 6 s on 4 vCPUs (AMD EPYC).", "VASP, optB86b-vdW relaxation (16 atoms, 4×4×4 k-mesh, 3 steps): 2.8 min on 32 vCPUs (AMD EPYC).", "VASP, optB86b-vdW single point with band energies (16 atoms, 6×6×6 k-mesh, bands at 44 k-points): 4.0 min on 32 vCPUs (AMD EPYC).", "Together these used 5.1 vCPU-hours."]}}